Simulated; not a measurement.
{"formula": "Li3Pb2PaS6", "space_group": "C2/m", "property": "spin–orbit splittings at the band edges", "method": {"name": "r²SCAN with spin–orbit coupling", "program": "dft", "known_error": "In our tests on 11 semiconductors with no atom heavier than tellurium, r²SCAN's split-off energies were typically 5% under the measured ones (in Carrier and Wei, arXiv:cond-mat/0403409), while its gaps are usually too narrow, and its spin splittings have had only one test against measurement (Sakano et al., arXiv:1205.3005)."}, "notes": ["The bands, and so the gap, were made self-consistent with spin–orbit coupling, with no atom moved.", "The crystal has an inversion, which with time reversal keeps every level twofold, so no band's spins are split.", "Coordinates of k are in the reciprocal axes of the conventional cell.", "The remaining notes are on the crystal's structure and ground state.", "Few compounds of Pa have been made, so a missing competing phase is likelier than usual.", "With spin–orbit coupling a gap in r²SCAN is usually too narrow, so it needn't be nearer the real one than the gap without."], "caution": "The crystal's structure or ground state is in some doubt; see the notes after the results.", "values": {"r²SCAN_gap_without_the_coupling_eV": 1.56, "r²SCAN_gap_with_the_coupling_eV": 1.42, "valence_top_at": "zone-boundary point k = (0, 1, 0)", "conduction_bottom_at": "zone-boundary point k = (0, 1, 0.5)", "valence_spin_splitting_meV": 0, "valence_spin_splitting_coefficient_α_eV_Å": 0, "conduction_spin_splitting_meV": 0, "conduction_spin_splitting_coefficient_α_eV_Å": 0}, "structure": {"cell": {"a": 7.004, "b": 12.561, "c": 6.555, "beta": 109.31}, "sites": [["Li", "2a", 0, 0, 0], ["Li", "4g", 0, 0.3662, 0], ["Pb", "4h", 0, 0.1725, 0.5], ["Pa", "2d", 0, 0.5, 0.5], ["S", "4i", 0.2647, 0, 0.7452], ["S", "8j", 0.2276, 0.3515, 0.7568]], "relaxed_in": "r²SCAN", "starting_structure": "a calculated one from the Alexandria database"}, "ground_state": {"method": "r²SCAN", "program": "dft", "energy_above_hull_meV_per_atom": 15, "magnetic_order": "none"}, "notes_on_the_results": {"notes": ["Without the coupling, neither edge is a threefold level that lies clear of the other bands, so no split-off energy is given.", "The remaining notes are on the crystal's structure and ground state.", "Spin–orbit coupling narrows the gap in r²SCAN little, if at all. In our tests on such compounds of Pb, Bi or Po, that gap was typically 20 to 30% narrower than HSE06's, which may itself be too wide."]}, "run_times": {"this_property": ["r²SCAN+SOC single point with band energies (12 atoms, 36 k-points, with a search for the band edges over many further k-points): 16 s on 16 vCPUs (Intel Xeon)."]}}